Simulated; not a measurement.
{"property": "hyperfine couplings of a paramagnetic defect, as ESR and ENDOR would see them", "host": "β-Si₃N₄", "formula": "Si3N4", "defect": "a vacancy of Si", "symbol": "v_Si", "charge": -3, "spin_S": "1/2", "method": "Every coupling is calculated by DFT, and not measured, in the plane-wave PAW program VASP 6.6.1 (a patched build), with the tensors as in Szász, Hornos, Marsman and Gali (Phys. Rev. B 88, 075202). Each is under its method's name: the screened hybrid HSE06; DD-PBE0, an unscreened hybrid with a share of 1/ε∞ = 0.248 of exact exchange (with ε∞ from r²SCAN in our DFT code); the meta-GGA r²SCAN; or the GGA PBEsol. With less exact exchange a trapped carrier tends to spread further. The cell has 168 sites, on r²SCAN's lattice from our DFT code, with the Γ point alone, a cutoff of 400 eV and the PAW files N and Si_GW. The starting structure and the spin came from an earlier search over sites, shapes and spins, in r²SCAN and HSE06 in our DFT code. HSE06 relaxed it at that spin, aiming at forces under 0.05 eV/Å. Each method was then made self-consistent at that one structure and spin, from HSE06's orbitals. The contact term includes VASP's perturbative term for the core's polarisation at N, which VASP finds with a GGA's potential in every method. It leaves out the frozen core's polarisation at Si. The calculation is scalar-relativistic, with no spin–orbit coupling, and so has no g shift and no orbital term. It has no vibrations either. Nuclear spins, moments and abundances are from EasySpin's table, after Stone (IAEA INDC(NDS)-0658 and 0650).", "lab_check": "For nuclei other than transition-metal guests' own, the method passed its check against 73 measured couplings of 45 centres: HSE06's median error in a coupling's size was 7%, with 65 within 30%. DD-PBE0's was 7%, r²SCAN's 10% and PBEsol's 19%. HSE06's median error in 16 measured quadrupole couplings' sizes was 8%, and 58 of 71 centres had the point group of their source's model. Signs weren't checked, and many of the measured values were read from abstracts or from others' tables. Another 8 measured centres have no finished calculation.", "known_error": "In tests in HSE06 on a few centres, the largest coupling of the atom with the most spin changed by up to 7% in a cell twice as large (5 centres, in SiC, AlN, Si₃N₄ and HfO₂), by up to 3% with a higher cutoff and finer grids (9 centres), and by under 1% when relaxed further (10). In the first two of those tests, weaker couplings changed by up to 11% and 6%. All of those were at the Γ point. For five more centres in smaller cells of InGaZnO₄, In₂O₃ and ZnO, three of them at a mean-value point, the higher cutoff and finer grids changed none by over 4%. In narrower gaps the spin reaches further, and the errors are larger: for Se⁺ in Si, in PBEsol, 512 sites on a mesh changed the nearest Si's coupling by about 20%, and a weaker one by over a factor of two. Each PAW file was tested on a few small radicals or free ions, against all-electron X2C in PySCF in the same functional, with the coupling's operator by our own code. Each isotope below has VASP's error in a for the worst test with s-like spin, and for the worst with pure p or d spin, whose a comes from polarisation alone, where there was such a test. Those errors are percentages of the all-electron HSE06 value, and a positive one lies on the side away from zero. With p or d spin, much of r²SCAN's and PBEsol's difference from HSE06 in a is this error in the core's treatment, so b and the atoms' spins compare the functionals more fairly. The field gradients weren't tested in that way. Quadrupole couplings of B, Zn, Ga, Ge and In may be somewhat off. Searching 61 defects again, with three times the random moves, found a lower state at 7 of their 183 stable charges (4%).", "definitions": "Couplings are for H = S·A·I, with the state's whole spin S, and include the sign of the isotope's magnetic moment. The isotropic part a is the contact term. The axial part b is half of the dipolar principal value of largest size, so an axial tensor has a + 2b along its axis and a − b across it. At g = 2, 28.0 MHz splits a line by 1 mT. Vzz is the electric field gradient's principal value of largest size, and η is |Vxx − Vyy|/|Vzz|. In the methods other than HSE06, b and Vzz are from the principal values whose axes lie nearest to HSE06's. An atom's spin is the net spin, in electrons, of all the space that is nearer to it than to any other atom, so a vacancy's is shared among its neighbours. The parts by angular momentum are those within its PAW sphere, which misses much of a diffuse orbital and can take in some of a neighbour's. Places are in Å from the defect's middle. They and the axes are in the Cartesian frame of the primitive cell below. A small v is a vacancy.", "structure_in_HSE06": {"in_words": "One Si lies between the sites, with 4 N at 1.65 to 1.78 Å. A 4-fold site of Si is empty, 1.05 Å from the Si. A 4-fold site of Si is empty, 2.21 Å from the Si. The two empty sites are 3.00 Å apart. A host's atom between the sites, with an empty site beside it, has sometimes just swung aside, with its bonds whole.", "atoms_as_element_x_y_z_spin": ["Si -0.20 -0.54 0.00 0.01", "N 1.05 0.53 0.00 0.74", "N 2.30 -1.79 0.00 0.14", "N -0.28 -1.51 1.47 0.00", "N -0.28 -1.51 -1.47 0.00", "N -1.77 0.29 0.00 0.01", "N -0.42 2.67 -1.58 0.02", "N -0.42 2.67 1.58 0.02"]}, "spin_on_all_atoms_by_element": {"HSE06": {"N": 0.97, "Si": 0.03}, "DD-PBE0": {"N": 0.96, "Si": 0.03}, "r²SCAN": {"N": 0.97, "Si": 0.03}, "PBEsol": {"N": 0.94, "Si": 0.06}}, "isotopes": {"²⁹Si": {"I": "1/2", "γ/2π_MHz/T": -8.465, "natural_abundance_percent": 4.6832, "tests_on_radicals": {"with s-like spin": {"all_electron_a_in_HSE06_MHz": -416, "VASP's_error_percent": {"HSE06": 1, "r²SCAN": -5, "PBEsol": 2}}, "with pure p spin": {"all_electron_a_in_HSE06_MHz": -145, "VASP's_error_percent": {"HSE06": 3, "r²SCAN": -15, "PBEsol": 8}}, "VASP's_error_in_b_in_HSE06_percent": -1}}, "¹⁴N": {"I": "1", "γ/2π_MHz/T": 3.078, "Q_barn": 0.02044, "natural_abundance_percent": 99.632, "tests_on_radicals": {"with s-like spin": {"all_electron_a_in_HSE06_MHz": 127, "VASP's_error_percent": {"HSE06": 2, "r²SCAN": 13, "PBEsol": 5}}, "with pure p spin": {"all_electron_a_in_HSE06_MHz": 26.2, "VASP's_error_percent": {"HSE06": 6, "r²SCAN": 67, "PBEsol": 22}}, "VASP's_error_in_b_in_HSE06_percent": 3}}}, "about_the_shells": "No symmetry was imposed on the runs. The approximate point group has those of the crystal's operations that keep the nearby atoms within 0.07 Å (0.2 Å in a flexible network, if its bonds match), and the main spins and their couplings within 15%, in HSE06 or on a mesh if one was run. Spins and tensors are averaged over it, since the supercell and its k-point often have less symmetry than the defect. Where they split like nuclei by more than that, the group found is too low. A shell is the nuclei of one element that lie about as far from the defect's middle and whose principal values match within about 5% of the largest, by symmetry or by chance. Its values are their mean, and its place, neighbours and axis are those of one of them. Only the defect's own atoms, those with the most spin and the most strongly coupled are given, and none that lies nearly as close to the defect's image in the next cell. The values are for one frozen structure, whose spin can be gathered on fewer atoms than ESR finds. A real centre that hops or tunnels between like distortions shows their average, and one on another of the host's sites may differ.", "approximate_point_group": "Cs", "shells": [{"nucleus": "²⁹Si", "count": 1, "role": "the defect's own", "place_Å": "-0.20 -0.54 0.00", "from_the_nearest_atom_with_the_most_spin_Å": 1.65, "neighbours": "4 N at 1.65 to 1.78 Å", "spin_on_each_atom": {"HSE06": 0.005, "DD-PBE0": 0.006, "r²SCAN": 0.002, "PBEsol": 0.008}, "spin_in_its_sphere_in_HSE06": {"s": -0.003, "p": -0.005, "d": 0.009}, "isotropic_a_MHz": {"HSE06": 30.2, "DD-PBE0": 30.1, "r²SCAN": 32.5, "PBEsol": 22.1}, "axial_b_MHz": {"HSE06": -2.01, "DD-PBE0": -2.02, "r²SCAN": -1.97, "PBEsol": -1.94}, "principal_values_in_HSE06_MHz": [32.4, 32.1, 26.2], "axis_of_b_in_HSE06": "0.97 -0.25 0.00"}, {"nucleus": "¹⁴N", "count": 1, "role": "the one with the most spin in HSE06", "place_Å": "1.05 0.53 0.00", "neighbours": "2 Si at 1.65 to 1.66 Å", "spin_on_each_atom": {"HSE06": 0.738, "DD-PBE0": 0.74, "r²SCAN": 0.705, "PBEsol": 0.607}, "spin_in_its_sphere_in_HSE06": {"s": 0.019, "p": 0.494}, "isotropic_a_MHz": {"HSE06": 27.1, "DD-PBE0": 26.6, "r²SCAN": 47.1, "PBEsol": 17.4}, "core's_part_of_a_in_HSE06_MHz": -36.0, "axial_b_MHz": {"HSE06": 36.1, "DD-PBE0": 36.2, "r²SCAN": 35.2, "PBEsol": 29.6}, "principal_values_in_HSE06_MHz": [99.3, -9.74, -8.38], "axis_of_b_in_HSE06": "-0.56 0.83 0.00", "quadrupole_coupling_eQVzz/h_MHz": {"HSE06": 4.98, "DD-PBE0": 5.0, "r²SCAN": 4.7, "PBEsol": 3.94}, "η_in_HSE06": 0.86}, {"nucleus": "¹⁴N", "count": 1, "place_Å": "2.30 -1.79 0.00", "from_the_nearest_atom_with_the_most_spin_Å": 2.64, "neighbours": "2 Si at 1.66 Å", "spin_on_each_atom": {"HSE06": 0.137, "DD-PBE0": 0.136, "r²SCAN": 0.148, "PBEsol": 0.175}, "spin_in_its_sphere_in_HSE06": {"s": 0.015, "p": 0.093}, "isotropic_a_MHz": {"HSE06": 41.2, "DD-PBE0": 41.1, "r²SCAN": 43.7, "PBEsol": 39.1}, "core's_part_of_a_in_HSE06_MHz": -6.01, "axial_b_MHz": {"HSE06": 6.71, "DD-PBE0": 6.66, "r²SCAN": 7.19, "PBEsol": 8.03}, "principal_values_in_HSE06_MHz": [54.7, 34.7, 34.4], "axis_of_b_in_HSE06": "-0.39 0.92 0.00", "quadrupole_coupling_eQVzz/h_MHz": {"HSE06": -1.79, "DD-PBE0": -1.79, "r²SCAN": -1.75, "PBEsol": -1.82}, "η_in_HSE06": 0.08}, {"nucleus": "²⁹Si", "count": 1, "place_Å": "2.53 1.30 0.00", "from_the_nearest_atom_with_the_most_spin_Å": 1.66, "neighbours": "4 N at 1.66 to 1.74 Å", "spin_on_each_atom": {"HSE06": 0.005, "DD-PBE0": 0.005, "r²SCAN": 0.002, "PBEsol": 0.008}, "spin_in_its_sphere_in_HSE06": {"s": -0.003, "p": -0.005, "d": 0.008}, "isotropic_a_MHz": {"HSE06": 26.9, "DD-PBE0": 26.8, "r²SCAN": 29.1, "PBEsol": 18.6}, "axial_b_MHz": {"HSE06": -1.83, "DD-PBE0": -1.84, "r²SCAN": -1.79, "PBEsol": -1.79}, "principal_values_in_HSE06_MHz": [28.8, 28.7, 23.2], "axis_of_b_in_HSE06": "0.16 0.99 0.00"}, {"nucleus": "¹⁴N", "count": 2, "place_Å": "-0.42 2.67 1.58", "from_the_nearest_atom_with_the_most_spin_Å": 3.04, "neighbours": "2 Si at 1.62 Å", "spin_on_each_atom": {"HSE06": 0.021, "DD-PBE0": 0.021, "r²SCAN": 0.029, "PBEsol": 0.043}, "spin_in_its_sphere_in_HSE06": {"s": 0.002, "p": 0.014}, "isotropic_a_MHz": {"HSE06": 4.57, "DD-PBE0": 4.53, "r²SCAN": 5.91, "PBEsol": 5.82}, "core's_part_of_a_in_HSE06_MHz": -0.97, "axial_b_MHz": {"HSE06": 1.17, "DD-PBE0": 1.16, "r²SCAN": 1.51, "PBEsol": 2.06}, "principal_values_in_HSE06_MHz": [6.91, 3.42, 3.36], "axis_of_b_in_HSE06": "-0.48 0.57 0.66", "quadrupole_coupling_eQVzz/h_MHz": {"HSE06": 0.94, "DD-PBE0": 0.95, "r²SCAN": 0.85, "PBEsol": 0.75}, "η_in_HSE06": 0.12}, {"nucleus": "¹⁴N", "count": 1, "place_Å": "-1.77 0.29 0.00", "from_the_nearest_atom_with_the_most_spin_Å": 2.83, "neighbours": "3 Si at 1.72 to 1.78 Å", "spin_on_each_atom": {"HSE06": 0.013, "DD-PBE0": 0.013, "r²SCAN": 0.014, "PBEsol": 0.014}, "spin_in_its_sphere_in_HSE06": {"s": 0.001, "p": 0.009}, "isotropic_a_MHz": {"HSE06": 3.66, "DD-PBE0": 3.67, "r²SCAN": 3.69, "PBEsol": 2.95}, "core's_part_of_a_in_HSE06_MHz": -0.6, "axial_b_MHz": {"HSE06": 0.82, "DD-PBE0": 0.82, "r²SCAN": 0.87, "PBEsol": 0.82}, "principal_values_in_HSE06_MHz": [5.29, 2.88, 2.8], "axis_of_b_in_HSE06": "0.92 0.39 0.00", "quadrupole_coupling_eQVzz/h_MHz": {"HSE06": -2.75, "DD-PBE0": -2.75, "r²SCAN": -2.69, "PBEsol": -2.54}, "η_in_HSE06": 0.04}, {"nucleus": "²⁹Si", "count": 2, "place_Å": "3.07 -2.24 1.40", "from_the_nearest_atom_with_the_most_spin_Å": 3.7, "neighbours": "4 N at 1.66 to 1.76 Å", "spin_on_each_atom": {"HSE06": 0.008, "DD-PBE0": 0.008, "r²SCAN": 0.009, "PBEsol": 0.012}, "spin_in_its_sphere_in_HSE06": {"p": 0.001, "d": 0.004}, "isotropic_a_MHz": {"HSE06": 2.15, "DD-PBE0": 2.08, "r²SCAN": 2.3, "PBEsol": 0.55}, "axial_b_MHz": {"HSE06": -1.17, "DD-PBE0": -1.16, "r²SCAN": -1.31, "PBEsol": -1.48}, "principal_values_in_HSE06_MHz": [3.63, 3.0, -0.18], "axis_of_b_in_HSE06": "0.08 0.32 0.94"}, {"nucleus": "¹⁴N", "count": 1, "place_Å": "2.36 3.02 0.00", "from_the_nearest_atom_with_the_most_spin_Å": 2.81, "neighbours": "3 Si at 1.73 Å", "spin_on_each_atom": {"HSE06": 0.013, "DD-PBE0": 0.013, "r²SCAN": 0.014, "PBEsol": 0.012}, "spin_in_its_sphere_in_HSE06": {"s": 0.001, "p": 0.009}, "isotropic_a_MHz": {"HSE06": 1.44, "DD-PBE0": 1.45, "r²SCAN": 1.35, "PBEsol": 0.71}, "core's_part_of_a_in_HSE06_MHz": -0.71, "axial_b_MHz": {"HSE06": 0.91, "DD-PBE0": 0.91, "r²SCAN": 0.93, "PBEsol": 0.73}, "principal_values_in_HSE06_MHz": [3.26, 0.57, 0.5], "axis_of_b_in_HSE06": "0.71 0.70 0.00", "quadrupole_coupling_eQVzz/h_MHz": {"HSE06": -2.57, "DD-PBE0": -2.58, "r²SCAN": -2.48, "PBEsol": -2.41}, "η_in_HSE06": 0.09}], "agreement_between_methods": {"about": "Each is against HSE06. The overlap is 1 − Σ|s − s′|/Σ(|s| + |s′|) over all atoms, and is 1 where their spins are the same. The counts and the mean are over the shells above that have a principal value of 5 MHz or more in HSE06, and the mean is of the changes' sizes, in the principal value whose axis lies nearest to that of HSE06's largest. DD-PBE0 has nearly HSE06's share of exact exchange in this host, so their agreement is little test.", "DD-PBE0": {"overlap_of_the_atoms'_spins": 1.0, "shells_with_the_same_sign_of_a": "6 of 6", "same_strongest_shell": true, "mean_change_in_the_largest_principal_value_percent": 0}, "r²SCAN": {"overlap_of_the_atoms'_spins": 0.96, "shells_with_the_same_sign_of_a": "6 of 6", "same_strongest_shell": true, "mean_change_in_the_largest_principal_value_percent": 12}, "PBEsol": {"overlap_of_the_atoms'_spins": 0.87, "shells_with_the_same_sign_of_a": "6 of 6", "same_strongest_shell": true, "mean_change_in_the_largest_principal_value_percent": 23}}, "host_crystal": {"space_group": "P6_3/m", "primitive_cell_Å": ["0.0000 0.0000 -2.9061", "3.8027 -6.5865 0.0000", "-7.6055 0.0000 0.0000"], "supercell_matrix": [[0, 2, 1], [0, 1, -1], [-4, -1, 0]], "nearest_image_Å": 13.2}, "run_times": ["a rough start in PBEsol or PBEsol+U, an HSE06 relaxation, and the couplings in HSE06 and then in the three other methods, in VASP (167 atoms): 2,540 s on 16 vCPUs (AMD EPYC)."]}